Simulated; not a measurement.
{"formula": "La3RuSn", "space_group": "Pm", "property": "magnetic ground state among collinear orders", "method": {"name": "r²SCAN", "program": "dft", "known_error": "On metals with no moment on V to Ni or in an f shell in our tests, it told rightly whether a magnet has a net moment or is an antiferromagnet in 4 of 7, gave moments to 7 of 18 that have no magnetic order, and made weak magnets' moments several times too large. Its competing phases and elements may have used any of our builds. Put on one zero, their energies agreed within 0.13 meV per atom in nine of ten, but about one magnetic run in fifty ended in another state."}, "notes": ["The moments are spins alone, and a site's is that within a sphere whose radius is about 0.4 of its atom's shortest bond.", "A label such as La2 counts that element's sites, in the structure's order.", "The values with spin–orbit coupling rest on a further run, with no atom moved and the spins started along c. All the others leave it out."], "caution": "Some of these results are doubtful; see the notes after them.", "structure": {"cell": {"a": 8.479, "b": 4.77, "c": 8.607, "beta": 118.33}, "sites": [["La", "1a", 0, 0, 0], ["La", "1a", 0.1701, 0, 0.5585], ["La", "1a", 0.5582, 0, 0.1509], ["La", "1b", 0.3272, 0.5, 0.3194], ["La", "1b", 0.5923, 0.5, 0.8354], ["La", "1b", 0.8239, 0.5, 0.5861], ["Ru", "1a", 0.4466, 0, 0.4274], ["Ru", "1a", 0.7223, 0, 0.7372], ["Sn", "1b", 0.2411, 0.5, 0.8894], ["Sn", "1b", 0.8992, 0.5, 0.2505]], "relaxed_in": "r²SCAN", "starting_structure": "a calculated one from the Open Quantum Materials Database"}, "values": {"magnetic_order": "ferromagnetic", "kind_of_order_is_decided_in_this_method": false, "net_moment_μB_per_formula_unit": 0.46, "magnetisation_T": 0.035, "site_moments_μB": {"La2": 0.1, "La3": 0.07, "La4": 0.05, "La5": 0.04, "La6": 0.04, "Ru1": -0.07}, "spin_polarisation_at_fermi_level_percent": -1, "with_spin_orbit": {"net_spin_moment_μB_per_formula_unit": 0.44}, "without_it_on_the_same_k_points": {"net_spin_moment_μB_per_formula_unit": 0.44}, "list_of_orders": [{"order": "parallel spins", "energy_meV_per_magnetic_atom": 0}, {"order": "no moments", "energy_meV_per_magnetic_atom": 3.2}]}, "ground_state": {"method": "r²SCAN", "program": "dft", "energy_above_hull_meV_per_atom": 26}, "notes_on_the_results": {"notes": ["By their coarse meshes of k-points, the list's energies can be several meV off.", "The polarisation is averaged over about 0.1 eV, and is negative since it favours the minority spin.", "The crystal lies 26 meV per atom above another structure of this formula, one built by analogy with a form of La₃RhSn, in space group Pnma.", "The magnetic order is undecided, since a rougher run with opposed spins, which are slight within the atomic spheres, ended near or below parallel spins and wasn't followed up. The values are for the lowest of the other states. DFT often gives a metal weak moments that the real one lacks, so this one's may not be real.", "No state is clearly lower than this one, of those found from seven collinear starts. The list's distances and energies, per magnetic atom, are from rougher runs with fewer k-points, on the structure relaxed from parallel spins. With the full k-points, and relaxed only where that promised a gain, the best other state lies 4.9 meV per magnetic atom higher. One rougher run, whose opposed spins are slight within the atomic spheres, ended 0.7 meV per magnetic atom above parallel spins, and isn't counted among the other states. So parallel spins may lead by less or not at all. The atoms that count as magnetic here are half of the La and half of the Ru."]}}